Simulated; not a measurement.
{"formula": "HfPtAu", "space_group": "I4mm", "property": "orbital make-up of the electronic states", "method": {"name": "r²SCAN, with Löwdin's projections of the states", "program": "our DFT code", "known_error": "In our tests on 61 crystals, our DFT code and VASP agreed within 0.05 eV on a centre and 1 point on a share nine times in ten, but another choice of orbitals often changes a share by 10 to 60% of itself, and typically moves a centre by 0.1 eV, or by 0.3 for an early metal's d and 0.7 for a metal's p."}, "notes": ["Our DFT code projects the states on free atoms' orbitals, made orthogonal by Löwdin's method, and our own script averages over energy, so counts and shares are approximate.", "A shell's centre is the mean energy of the middle 80% of its filled states, over all its element's atoms, and its marks are the means around their 10% and 90% points. Its count includes its share of the bonds, so a formally empty shell has one too.", "Energies are from the Fermi level, and states are counted down to −12 eV, or −17 for Hf 5d. A shell may have gaps between its marks, so its centre is a mean and needn't be a level. Weight in a distant band can pull a mark far out, and the centre too.", "Densities of states are of both spins, and are converged to about 5%, except beside narrow peaks and in dips. Those at the Fermi level are averaged over about 0.1 eV, so beside a steep edge they take in its tail.", "The rest of the states lies in shells that aren't named, such as most elements' outer s, or in no orbital, as between the atoms. Most metals' empty p shells aren't projected on, so their neighbours' counts and shares take in part of that weight.", "These states are calculated without spin–orbit coupling, which would split Au 5d, Hf 5d and Pt 5d."], "structure": {"cell": {"a": 3.496, "c": 8.687}, "sites": [["Hf", "2a", 0, 0, 0], ["Pt", "2a", 0, 0, 0.3478], ["Au", "2a", 0, 0, 0.6722]], "relaxed_in": "r²SCAN", "starting_structure": "a calculated one from the Open Quantum Materials Database"}, "values": {"filled_shells": {"Hf 5d": {"electrons_per_atom": 3.0, "centre_eV": -3.34, "lower_mark_eV": -6.5, "upper_mark_eV": -0.7}, "Pt 5d": {"electrons_per_atom": 9.0, "centre_eV": -3.53, "lower_mark_eV": -5.9, "upper_mark_eV": -2.0}, "Au 5d": {"electrons_per_atom": 9.5, "centre_eV": -5.32, "lower_mark_eV": -6.5, "upper_mark_eV": -3.0}}, "states_at_the_fermi_level_per_eV_per_atom": 0.31, "mean_states_per_eV_per_atom_in_ranges_from_the_fermi_level": {"−1.5 to 0 eV": 0.37, "−0.3 to 0 eV": 0.3, "0 to 0.3 eV": 0.33, "0 to 1.5 eV": 0.31}, "shares_at_the_fermi_level_percent": {"Hf 5d": 47, "Pt 5d": 13, "Au 5d": 3, "the rest": 36}, "states_at_the_fermi_level_per_eV_per_atom_of_its_element": {"Hf 5d": 0.44, "Pt 5d": 0.13, "Au 5d": 0.03}}, "ground_state": {"method": "r²SCAN", "program": "our DFT code", "energy_above_hull_meV_per_atom": 6, "magnetic_order": "none"}, "notes_on_the_results": {"notes": ["Within 1.5 eV of the Fermi level the density of states, per eV and atom and averaged over about 0.1 eV, is highest (0.77) at the lower end of that range. Within 1.5 eV of the Fermi level it is lowest (0.20) at +0.90 eV.", "The remaining notes are on the crystal's structure and ground state.", "The crystal lies 6 meV per atom above another structure of this formula, one from OQMD in space group P4/nmm."]}, "run_times": {"this_property": ["Our DFT code, r²SCAN single point with density of states (3 atoms, 11×11×11 k-mesh, 20×20×20 k-mesh for the density of states): 41 s on 4 vCPUs (AMD EPYC)."]}}